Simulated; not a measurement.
{"formula": "AgCuIn2Te2Se2", "space_group": "C2", "property": "quasiparticle band gap", "method": {"name": "G₀W₀ from HSE06 with the DFT code's correction for the incomplete basis, without phonons or spin–orbit coupling, but for the values that name the coupling", "program": "The DFT code, with the basis correction from", "known_error": "In our tests on 40 compounds of Cu, G₀W₀ from HSE06 with the basis correction and the self-energy's diagonal alone missed 27 measured band gaps by 0.2 eV on average (by 5% in the median) and by 0.9 at worst, and was too wide in 20 and too narrow in 7. It lay from 0.15 eV above to 0.96 eV above the 13 measured optical gaps, which excitons can lower, and differed from them by 14% in the median. Spin–orbit coupling was included in 1 of those tests."}, "notes": ["For the gap with spin–orbit coupling, each band edge is moved as the coupling moves it in r²SCAN.", "The remaining notes are on the crystal's structure and ground state.", "The ground state's two gaps alone don't show whether spin–orbit coupling has inverted the bands."], "values": {"band_gap_eV": 1.06, "gap_type": "direct", "valence_top_at": "Γ", "conduction_bottom_at": "Γ", "least_direct_gap_eV": 1.06, "numerical_error_eV": 0.25, "quasiparticle_weight_at_valence_top": 0.75, "quasiparticle_weight_at_conduction_bottom": 0.79, "gap_between_the_same_states_in_HSE06_eV": 0.78, "gap_between_the_same_states_with_bare_exchange_eV": 6.2, "band_gap_with_spin_orbit_eV": 0.95, "least_direct_gap_with_spin_orbit_eV": 0.95}, "structure": {"cell": {"a": 8.601, "b": 12.203, "c": 6.131, "beta": 134.63}, "sites": [["Ag", "2a", 0, 0, 0], ["Cu", "2b", 0, 0.2774, 0.5], ["In", "2a", 0, 0.5085, 0], ["In", "2b", 0, 0.7693, 0.5], ["Te", "4c", 0.2244, 0.1469, 0.961], ["Se", "4c", 0.2337, 0.384, 0.4908]], "relaxed_in": "r²SCAN+rVV10", "starting_structure": "a calculated one from the Materials Project"}, "ground_state": {"method": "r²SCAN+rVV10", "program": "dft", "energy_above_hull_meV_per_atom": 26, "band_gap_eV": 0.23, "band_gap_with_spin_orbit_eV": 0.11, "magnetic_order": "none"}, "notes_on_the_results": {"notes": ["On 64 k-points, with the screening and the empty bands cut off at 100 eV, G₀W₀'s gap is an unconverged 0.79 eV between the final edge states. Extrapolating the mesh, from 32 and 64 points, changes that by +0.05 eV. The DFT code's own correction for the incomplete basis, taken from two further runs on that finer mesh, one without it and one with it and with the program's own choice of bands and screening cutoff, changes it by +0.22 eV. The numerical error is about ±0.25 eV, mostly from the basis. The basis's share of that error isn't measured for this crystal, but is taken as 40% of the correction, and at least 0.25 eV.", "The compact d levels of Ag and Cu converge very slowly with the basis in GW, so where they form a band edge, the gap rests on the DFT code's correction for that basis, and may be off by a few tenths of an eV.", "With the coupling, r²SCAN's least direct gap is 0.14 eV. Its bands are taken not to be inverted, since the states on the gap's two sides don't exchange their weights on the elements.", "As is usual, this G₀W₀ takes only the self-energy's diagonal, and linearises the quasiparticle equation. The weights Z are from the runs without the basis correction.", "The DFT code gives the quasiparticle levels and their correction for the basis, and our own scripts extrapolate them in k-points and interpolate them onto a denser mesh of k-points."]}, "run_times": {"this_property": ["G₀W₀@HSE06 quasiparticle energies with their ground state (8 atoms, 32 k-points, 584 bands, 100 eV screening cutoff): 80 s on 16 vCPUs (AMD EPYC).", "G₀W₀@HSE06 quasiparticle energies with their ground state (8 atoms, 4×4×4 k-mesh, 584 bands, 100 eV screening cutoff): 88 s on 60 vCPUs (Intel Xeon).", "r²SCAN+rVV10 single point with band energies (8 atoms, 96 k-points, bands at 20 k-points): 14 s on 4 vCPUs (AMD EPYC 9R45).", "G₀W₀@HSE06 quasiparticle energies without the basis correction, with their ground state (8 atoms, 4×4×4 k-mesh, 584 bands, 100 eV screening cutoff): 4.8 min on 4 vCPUs (Intel Xeon).", "G₀W₀@HSE06 quasiparticle energies with the basis correction, with their ground state (8 atoms, 4×4×4 k-mesh, 364 bands, 100 eV screening cutoff): 4.2 min on 4 vCPUs (Intel Xeon).", "r²SCAN single point (8 atoms, 36 k-points): 9 s on 4 vCPUs (Intel Xeon Platinum 8488C).", "r²SCAN single point (8 atoms, 189 k-points): 3 s on one H100 GPU.", "r²SCAN single point with band energies, 3 runs (8 atoms): from 14 s (75 k-points, bands at 8 k-points) to 49 s (96 k-points, bands at 171 k-points) on 4 vCPUs (Intel Xeon 6975P-C), summing to 80 s.", "r²SCAN single point with band energies (8 atoms, 96 k-points, bands at 5 k-points): 3 s on one H100 GPU.", "r²SCAN+SOC single point with band energies (8 atoms, 75 k-points, with a search for the band edges over many further k-points): 50 s on 4 vCPUs (Intel Xeon 6975P-C).", "r²SCAN+SOC single point with band energies (8 atoms, 75 k-points, bands at 8 k-points): 29 s on 16 vCPUs (AMD EPYC).", "Together these used 2.7 vCPU-hours and 6 s of an H100."]}}